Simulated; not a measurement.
{"formula": "LiBr·H2O", "space_group": "Cmcm", "property": "Seebeck coefficient against doping and temperature", "of": {"carriers": "holes"}, "method": {"name": "Boltzmann equation at a constant relaxation time, on HSE06's bands with spin–orbit coupling, as our own script fitted them to its levels and r²SCAN's", "program": "The DFT code and BoltzTraP2 26.3.1", "known_error": "In our only tests with gaps over 1 eV in r²SCAN, on three oxides and TiCoSb, whose gaps reach 2.2 eV, it fell short of all 14 measured coefficients, typically by a third."}, "notes": ["BoltzTraP2 interpolated the bands from 204 k-points that symmetry leaves distinct, and misses further points near the edges by about 1 meV.", "Each mass is that of one parabolic band with as many holes and the same conductivity or Seebeck coefficient.", "The values without an axis are for grains of all orientations side by side.", "While one sign of carrier conducts, the coefficient depends on how the relaxation time changes with energy, and not on its length. The second set of values has scattering in proportion to the density of states, which in doped crystals missed measurements by more, nearly always falling short, and sometimes had the wrong sign.", "Doping only moves the Fermi level in the static crystal's bands, which is crude at 10²¹ per cm³. Phonon drag and polarons are left out, and whether the crystal can be so doped or so heated isn't calculated.", "The remaining notes are on the crystal's structure and ground state.", "The gap in r²SCAN is typically 20 to 30% too narrow, by our tests."], "caution": "Some of these results are doubtful; see the notes after them.", "structure": {"cell": {"a": 8.062, "b": 7.97, "c": 7.898}, "sites": [["Li", "4a", 0, 0, 0], ["Li", "4c", 0, 0.3068, 0.25], ["O", "8f", 0, 0.2573, -0.0013], ["H", "16h", 0.0946, 0.3056, 0.5614], ["Br", "8g", 0.2432, 0.0258, 0.25]], "relaxed_in": "r²SCAN", "starting_structure": "a measured one from the Crystallography Open Database"}, "values": {"net_doping_per_cm3": [1e+18, 1e+19, 1e+20, 1e+21], "seebeck_coefficient_microvolt_per_K": {"300 K": [701, 503, 308, 137], "600 K": [798, 600, 402, 212], "900 K": [845, 646, 448, 253]}, "seebeck_coefficient_with_scattering_by_density_of_states_microvolt_per_K": {"300 K": [630, 432, 239, 76], "600 K": [734, 536, 339, 156], "900 K": [798, 600, 402, 213]}, "seebeck_coefficient_by_axis_microvolt_per_K": {"a": {"300 K": [669, 471, 276, 105], "600 K": [792, 594, 398, 220], "900 K": [888, 690, 493, 306]}, "b": {"300 K": [699, 501, 306, 138], "600 K": [794, 596, 398, 207], "900 K": [835, 636, 438, 242]}, "c": {"300 K": [710, 512, 316, 140], "600 K": [806, 608, 410, 220], "900 K": [854, 655, 457, 262]}}, "conductivity_over_relaxation_time_1e18_per_ohm_m_s": {"300 K": [0.017, 0.17, 1.7, 15], "600 K": [0.013, 0.13, 1.3, 12], "900 K": [0.011, 0.11, 1.1, 10]}, "conductivity_over_relaxation_time_by_axis_1e18_per_ohm_m_s": {"a": {"300 K": [0.0034, 0.034, 0.33, 2.4], "600 K": [0.0021, 0.021, 0.21, 1.8], "900 K": [0.0019, 0.019, 0.19, 1.9]}, "b": {"300 K": [0.031, 0.31, 3.0, 27], "600 K": [0.023, 0.23, 2.3, 22], "900 K": [0.019, 0.19, 1.9, 18]}, "c": {"300 K": [0.017, 0.17, 1.7, 15], "600 K": [0.014, 0.14, 1.4, 13], "900 K": [0.012, 0.12, 1.2, 11]}}, "fermi_level_below_the_valence_band_top_eV": {"300 K": [-0.15, -0.09, -0.02, 0.06], "600 K": [-0.36, -0.24, -0.12, 0.01], "900 K": [-0.59, -0.41, -0.23, -0.04]}, "conductivity_mass_in_electron_masses": {"300 K": [1.7, 1.7, 1.7, 1.9], "600 K": [2.2, 2.2, 2.2, 2.3], "900 K": [2.6, 2.6, 2.6, 2.7]}, "seebeck_mass_in_electron_masses": {"300 K": [5.0, 5.0, 5.0, 5.4], "600 K": [5.3, 5.3, 5.3, 5.3], "900 K": [5.1, 5.1, 5.1, 5.0]}, "highest_power_factor_over_relaxation_time_1e10_W_per_m_K2_s": {"300 K": 28, "600 K": 55, "900 K": 66}, "doping_at_that_power_factor_per_cm3": {"300 K": 1e+21, "600 K": 1e+21, "900 K": 1e+21}, "seebeck_coefficient_at_that_power_factor_microvolt_per_K": {"300 K": 137, "600 K": 212, "900 K": 253}, "gap_of_these_bands_eV": 5.7}, "ground_state": {"method": "r²SCAN", "program": "dft", "energy_above_hull_meV_per_atom": 0, "magnetic_order": "none"}, "notes_on_the_results": {"notes": ["The bands are r²SCAN's, corrected by a fit to HSE06's own levels at 43 k-points. Near the edges the fit misses a point that is left out of it by about 2 meV, on average.", "The bands have a gap of 5.70 eV, against a gap of 5.10 eV in r²SCAN with spin–orbit coupling.", "Within 0.3 eV of their top, the valence bands have maxima at the zone-boundary point k = (1, 0, 0) (one valley), at Γ (one valley, shared by 2 bands), at the zone-boundary point k = (1, 0, 0) (one valley, 0.08 eV lower), at the zone-boundary point k = (0, 0, 0.5) (one valley, 0.14 eV lower) and further off at other points. Here k is in the reciprocal axes of the conventional cell. Valleys with a barrier of under 15 meV between them count as one.", "The highest power factor is sought among the dopings of 10¹⁷ to 10²¹ per cm³ that give the coefficient the carriers' own sign, and leave the Fermi level within 0.5 eV of the gap. At 300, 600 and 900 K it is still rising at one of those limits."]}, "run_times": {"this_property": ["r²SCAN+SOC single point with band energies, 5 runs (20 atoms, 32 k-points): from 8 s (bands at 12 k-points) to 32 s (bands at 146 k-points) on 16 vCPUs (AMD EPYC), summing to 79 s.", "Gaussian-process model of a hybrid's correction to the bands, 3 runs: 2 s each on 4 vCPUs (AMD EPYC), summing to 6 s.", "HSE06+SOC single point with band energies, 2 runs (20 atoms, 32 k-points, light settings): 93 s (bands at 18 k-points) and 1.8 min (bands at 13 k-points) on 16 vCPUs (AMD EPYC).", "BoltzTraP2, band interpolation and Boltzmann transport (20 atoms, 10 bands, 204 irreducible k-points): 5 s on 4 vCPUs (AMD EPYC).", "BoltzTraP2, band interpolation and search for valleys (20 atoms, 10 bands, 204 irreducible k-points): 3 s on 4 vCPUs (AMD EPYC).", "Together these used 75 vCPU-minutes."]}}